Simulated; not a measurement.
{"formula": "RbOsO4", "space_group": "I4_1/a", "property": "relaxed structure and formation energy", "method": {"name": "r²SCAN", "program": "dft", "known_error": "On oxides and halides in our tests, it missed measured formation enthalpies by 0.07 eV per atom and volumes by 1% on average. Its competing phases and elements may have used any of our builds. Put on one zero, their energies agreed within 0.13 meV per atom in nine of ten, but about one magnetic run in fifty ended in another state."}, "notes": ["The values with spin–orbit coupling rest on a further run, with no atom moved and the spins started along c. All the others leave it out.", "The hull is built from a list of measured and predicted phases of these elements, in the same method. Most of those were relaxed by a learned potential and then loosely by DFT, which in a few left the potential's cell as it was.", "In our tests the cohesive energies of 22 transition metals missed by 0.4 eV per atom on average, and a compound carries its elements' errors in proportion.", "The formation energy is relative to bcc Rb, hcp Os and O₂ molecules.", "Our list of phases has no other structure of this formula, so none was compared.", "r²SCAN can choose the wrong magnetic order, or give one to a crystal that really has none."], "caution": "Some of these results are doubtful; see the notes after them.", "structure": {"origin_choice": 2, "cell": {"a": 5.934, "c": 12.884}, "sites": [["Rb", "4a", 0, 0.25, 0.125], ["Os", "4b", 0, 0.25, 0.625], ["O", "16f", 0.1226, 0.0303, 0.6946]], "relaxed_in": "r²SCAN", "before_relaxation": {"source": "a calculated one, made by putting other elements into a structure from the Materials Project or the Crystallography Open Database and relaxing it with the learned potential PET-OMat", "space_group": "I4_1/a", "origin_choice": 2, "cell": {"a": 5.998, "c": 13.549}, "sites": [["Rb", "4a", 0, 0.25, 0.125], ["Os", "4b", 0, 0.25, 0.625], ["O", "16f", 0.1134, 0.0287, 0.695]]}}, "values": {"formation_energy_eV_per_atom": -1.397, "energy_above_hull_meV_per_atom": 0, "cohesive_energy_eV_per_atom": 4.77, "band_gap_eV": 0.51, "gap_is_direct": false, "least_direct_gap_eV": 0.66, "density_g_per_cm3": 4.97, "volume_Å3_per_atom": 18.9, "magnetic_order": "antiferromagnetic", "kind_of_order_is_decided_in_this_method": true, "net_moment_μB_per_formula_unit": 0.0, "formation_energy_with_spin_orbit_eV_per_atom": -1.396, "band_gap_with_spin_orbit_eV": 0.5, "dimensions_of_bonding": 3, "is_polar": false, "nearest_neighbours_Å": {"Os–O": 1.74, "Rb–O": 2.93}, "neighbours": {"Rb": "8 O (4 at 2.93 and 4 at 2.95 Å) [RbO₈ triangular dodecahedron]", "Os": "4 O at 1.74 Å [OsO₄ tetrahedron, angles 105 to 118°]", "O": "1 Os at 1.74 Å and 2 Rb at 2.93 and 2.95 Å"}, "lowest_mixture_of_other_formulas": [{"formula": "Rb3Os2O9", "space_group": "R-3c", "share_of_atoms": 0.636, "formation_energy_eV_per_atom": -1.455, "structure_is_from": "Alexandria"}, {"formula": "RbOs3O9", "space_group": "P6/mmm", "share_of_atoms": 0.197, "formation_energy_eV_per_atom": -1.272, "structure_is_by_analogy": true}, {"formula": "RbOs2O8", "space_group": "P-1", "share_of_atoms": 0.167, "formation_energy_eV_per_atom": -1.218, "structure_is_by_analogy": true}], "energy_above_that_mixture_meV_per_atom": -17}, "notes_on_the_results": {"notes": ["DFT reaches this structure both by itself and after a learned potential has taken the relaxation's first steps. No distortion of lower symmetry was looked for, except any that an order of spins or orbitals brings, so the crystal may be unstable against one.", "The band gap is indirect, from the zone-boundary point k = (0.5, 0, 0.5) to the zone-boundary point k = (0, 0, 1). The least direct gap lies at the zone-boundary point k = (0, 0, 1). Here k is in the reciprocal axes of the conventional cell.", "Where a spin is spread over several atoms, as here, the gap in r²SCAN was typically about half of HSE06's in our tests."]}, "run_times": {"relaxation_and_ground_state": ["The learned potential PET-MAD, first guess at the structure, which DFT may not use (12 atoms): 14 s on 4 vCPUs (AMD EPYC).", "r²SCAN single point, 8 runs (12 atoms): from 6 s (36 k-points, spin-polarised) to 16 s (72 k-points, spin-polarised, light settings) on 4 vCPUs, summing to 85 s.", "r²SCAN single point, 8 runs (spin-polarised): from 4 s (24 atoms, 36 k-points, light settings) to 12 s (12 atoms, 256 k-points) on 16 vCPUs, summing to 66 s.", "r²SCAN relaxation, 2 runs (12 atoms, spin-polarised): 6 s (36 k-points, 5 steps) and 16 s (200 k-points, 8 steps) on 16 vCPUs.", "r²SCAN single point with band energies, 2 runs (12 atoms, 200 k-points, spin-polarised): 21 s (bands at 28 k-points) and 26 s (bands at 98 k-points) on 16 vCPUs (Intel Xeon).", "r²SCAN single point with band energies (12 atoms, 75 k-points, bands at 11 k-points, spin-polarised): 33 s on 4 vCPUs (AMD EPYC).", "r²SCAN+SOC single point with band energies (12 atoms, 75 k-points, bands at 11 k-points): 21 s on 16 vCPUs (Intel Xeon).", "Together these used 50 vCPU-minutes."]}}